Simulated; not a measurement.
{"material": "amorphous SiO₂/largely crystalline HfO₂ with an oxide layer of 75% Ga and 25% Eu", "family": "dipole layers between amorphous silica and largely crystalline hafnia", "design": {"dopant": "Eu", "codopant": "Ga", "share": 75}, "added_cations_1e14_per_cm2": {"Eu": 1.81, "Ga": 5.44}, "method": "Learned potentials made this structure. NEP89 quenched the two films, and PET-MAD relaxed them, and then, with every mass set to 25 u, melted the middle of the stack at 5000 K, held it at 3200 K for 4.5 ps, cooled it to 1400 K in 9 ps and then to 100 K, and relaxed it. r²SCAN in VASP at 420 eV (PAW, Γ point, dipole correction) then relaxed it for up to 12 steps, towards 0.12 eV/Å. Atoms tagged 0 stayed where the potentials put them, and those tagged 2 moved as one body. A threshold shift is the vacuum step of a blank, which is the same stack with a layer of HfO₂, less this stack's. The learned potential is poor for open 4f shells, so it melted Y in place of Eu, and only the DFT relaxation tells the two apart. There Eu is trivalent, with its 4f electrons held in the core, so their levels are left out of the gap. Our DFT code has no PAW file of Eu, Gd or Yb with 4f in the core, so VASP calculated these cells. The undoped ones are our DFT code's.", "check_against_measurements": "This method missed its check: for six elements, differences between mean shifts were 0.32 V off, where 0.25 was allowed and predicting no change gives 0.44. That supports a large change's direction, and not its size. The other quantities are unchecked. No measured shift was compared for Eu. No measured shift was compared for Ga.", "limits": "There is no silicon channel, gate metal or fixed charge, and the layer was put at the interface by hand. The potentials have no explicit long-range electrostatics. PET-MAD's energies favour large dipoles more than r²SCAN's do, so it probably exaggerates differences between layers. The slab's free faces can set its gap. The melt's height is fixed by an assumed volume for each oxide, which the added thickness mostly repeats.", "note": "This is one small glass. Its step scatters from glass to glass by 0.6 to 1.2 V, depending on the layer, so only the mean of many is a prediction. A state's shares are of its weight inside VASP's PAW spheres, and another division would give other shares.", "zero_of_the_shifts": "The blank only adds HfO₂ to HfO₂, which should shift nothing, yet its vacuum step lies 0.26 ± 0.05 V from that of the stack with no layer, for an unknown cause. So the zero of these shifts is unsure by about that much, and those from the blank were mostly more negative than the measured ones. This layer's mean shift is negative from the blank and positive from the stack with no layer, so the calculation doesn't show which way it moves a threshold.", "threshold_shift_of_all_cells_V": {"mean": -0.096, "standard_error": 0.076, "cells": 128, "mean_from_the_stack_with_no_layer": 0.169}, "r2SCAN": {"vacuum_step_hafnia_less_silica_eV": -2.089, "slab_gap_eV": 3.737, "highest_filled_state_shares": {"O": 0.9, "Si": 0.0, "Hf": 0.0, "Ga": 0.0, "Eu": 0.1}, "lowest_empty_state_shares": {"O": 0.31, "Si": 0.0, "Hf": 0.29, "Ga": 0.33, "Eu": 0.07}, "threshold_shift_V": 0.569, "largest_force_left_eV_per_angstrom": 0.164, "dopants": {"Eu": {"effective_coordination_number": 5.05, "oxygen_bond_angstrom": 2.344, "share_of_its_oxygens_on_Si": 0.55, "share_of_its_oxygens_on_Hf": 0.27}, "Ga": {"effective_coordination_number": 4.25, "oxygen_bond_angstrom": 1.9, "share_of_its_oxygens_on_Si": 0.23, "share_of_its_oxygens_on_Hf": 0.59}}, "Si_O_Si_bridges": 44, "oxygens_on_one_Si": 8, "O_O_bonds": 0}, "structure_from_the_learned_potentials": {"cell_angstrom": [10.5, 10.5, 29.0], "elements": "O Si O Si O O O Si O O Si Si O O Si Si O Si O Si O O O O O O Si O O Si Si O Si O O O O O O O O O Si O Si Si Si Si O O O O O O O O Si Si O O O O Si Si O O Si O O O O Si O O Hf O Hf O O O O O O O Hf Hf O Hf O O O O O O O O O O O Hf O Hf O O O Hf Hf O Hf O Hf O O O O Hf O O O O O Hf Hf Hf O Hf O Hf O O O O O Hf Hf O Hf Hf Hf O Hf O Hf O O Ga O Ga O Eu O O O O O O Eu Ga Ga O Ga Ga O O", "tags": "10011010111001110001011000111001110010000001100101111000100010110011111012112111111111122212211122222221211122212221212122211111222121122221112211111111111111111111", "positions_angstrom": [[5.877, 1.416, 12.364], [8.084, 5.656, 6.668], [2.458, 1.23, 7.864], [1.605, 0.957, 12.159], [4.136, 6.22, 10.018], [4.621, 7.228, 5.573], [2.422, 3.24, 9.878], [8.967, 0.831, 7.252], [4.046, 7.318, 12.369], [5.976, 8.4, 10.755], [2.88, 3.536, 11.394], [7.81, 8.662, 6.869], [7.625, 8.585, 8.502], [8.378, 6.665, 10.643], [3.151, 6.456, 11.291], [6.715, 9.343, 9.659], [8.011, 5.58, 8.296], [2.859, 3.557, 5.835], [8.404, 7.239, 6.341], [8.215, 6.41, 12.227], [5.014, 1.647, 7.31], [10.22, 6.49, 14.932], [8.958, 2.08, 11.478], [6.356, 9.006, 6.237], [0.539, 3.223, 8.032], [4.599, 8.04, 8.036], [5.784, 2.591, 11.289], [9.316, 4.274, 10.118], [6.642, 6.694, 12.616], [5.016, 5.669, 5.987], [3.93, 6.607, 8.462], [7.494, 10.487, 10.529], [1.237, 7.4, 9.289], [2.574, 5.065, 11.86], [9.648, 1.973, 6.303], [4.716, 5.544, 7.565], [1.349, 0.789, 10.505], [10.43, 6.488, 9.02], [6.643, 5.344, 5.903], [5.637, 10.237, 8.826], [2.336, 6.854, 8.22], [2.965, 3.714, 7.446], [6.07, 1.26, 8.457], [6.953, 3.696, 11.392], [5.601, 7.892, 12.252], [10.417, 3.417, 6.514], [4.815, 8.59, 6.507], [9.217, 7.666, 14.563], [9.85, 0.458, 8.546], [9.85, 9.941, 10.958], [8.359, 0.043, 13.051], [0.312, 0.934, 13.128], [1.849, 7.276, 10.798], [3.967, 4.629, 5.24], [7.546, 1.38, 7.81], [0.984, 8.976, 9.112], [8.717, 0.438, 11.524], [3.644, 0.997, 6.722], [3.87, 9.921, 6.292], [9.304, 4.615, 6.283], [4.46, 3.439, 11.544], [1.226, 3.705, 5.531], [9.066, 5.759, 9.496], [8.552, 3.667, 11.416], [8.76, 9.914, 6.464], [3.258, 1.998, 5.475], [0.307, 10.315, 9.708], [9.068, 7.588, 12.954], [5.817, 2.18, 9.728], [8.767, 4.885, 12.552], [2.663, 10.368, 12.678], [2.073, 2.758, 8.398], [4.931, 5.981, 15.665], [3.248, 9.036, 21.938], [8.34, 3.735, 18.201], [8.566, 7.685, 20.085], [1.495, 7.922, 22.224], [8.437, 5.178, 19.701], [3.19, 7.447, 18.114], [1.432, 2.308, 16.611], [8.542, 10.352, 19.887], [9.796, 9.022, 15.291], [5.028, 10.387, 19.534], [7.093, 0.515, 15.213], [3.341, 1.099, 19.644], [3.19, 6.25, 19.727], [10.297, 4.569, 18.143], [10.246, 0.009, 23.327], [8.495, 4.107, 23.753], [4.994, 4.106, 23.76], [4.232, 0.58, 15.752], [8.497, 1.301, 23.702], [1.498, 9.361, 23.75], [4.992, 7.703, 19.97], [4.995, 5.116, 20.071], [1.456, 7.494, 20.152], [10.245, 9.037, 21.937], [8.494, 9.359, 23.753], [4.995, 6.549, 23.703], [3.247, 5.256, 23.329], [10.243, 1.259, 21.742], [3.248, 0.006, 23.329], [1.492, 6.55, 23.696], [7.116, 10.237, 17.888], [1.492, 1.302, 23.699], [1.713, 3.729, 17.915], [10.391, 6.197, 19.64], [1.541, 5.17, 16.434], [6.746, 0.007, 23.329], [3.248, 3.787, 21.938], [8.494, 2.671, 22.227], [1.599, 4.978, 19.748], [6.742, 3.788, 21.939], [3.247, 1.26, 21.747], [4.996, 9.358, 23.756], [3.159, 6.396, 16.419], [6.74, 6.51, 21.747], [7.159, 7.437, 17.971], [6.743, 9.038, 21.937], [1.409, 2.033, 19.759], [10.245, 6.509, 21.742], [8.494, 7.922, 22.226], [6.744, 5.256, 23.331], [6.77, 6.308, 16.343], [5.015, 2.343, 20.167], [8.6, 8.892, 18.448], [2.818, 10.258, 18.246], [6.8, 0.973, 19.559], [1.498, 4.108, 23.752], [3.247, 6.51, 21.745], [4.999, 1.3, 23.705], [8.489, 2.432, 20.051], [8.497, 6.548, 23.697], [5.033, 3.692, 18.64], [6.725, 6.336, 19.665], [10.247, 3.785, 21.938], [4.996, 7.92, 22.228], [1.497, 2.671, 22.225], [10.246, 5.256, 23.326], [10.191, 7.288, 17.77], [10.047, 1.153, 19.337], [5.059, 8.738, 16.744], [4.995, 2.67, 22.229], [6.744, 1.262, 21.745], [10.329, 9.923, 17.996], [5.916, 10.345, 16.404], [3.509, 2.4, 18.113], [10.18, 5.709, 16.53], [2.147, 2.49, 12.345], [9.842, 0.672, 14.899], [2.147, 7.917, 15.653], [5.536, 9.126, 13.348], [9.418, 2.07, 17.724], [7.724, 7.52, 15.176], [8.388, 4.975, 16.468], [6.449, 5.0, 18.017], [3.338, 9.461, 14.402], [2.643, 0.929, 16.66], [4.372, 8.916, 18.468], [6.62, 2.461, 18.149], [0.757, 8.881, 16.579], [6.573, 0.21, 13.493], [3.493, 4.906, 17.968], [1.47, 10.371, 15.636]]}, "structure_after_r2SCAN": {"cell_angstrom": [10.5, 10.5, 29.0], "elements": "O Si O Si O O O Si O O Si Si O O Si Si O Si O Si O O O O O O Si O O Si Si O Si O O O O O O O O O Si O Si Si Si Si O O O O O O O O Si Si O O O O Si Si O O Si O O O O Si O O Hf O Hf O O O O O O O Hf Hf O Hf O O O O O O O O O O O Hf O Hf O O O Hf Hf O Hf O Hf O O O O Hf O O O O O Hf Hf Hf O Hf O Hf O O O O O Hf Hf O Hf Hf Hf O Hf O Hf O O Ga O Ga O Eu O O O O O O Eu Ga Ga O Ga Ga O O", "tags": "10011010111001110001011000111001110010000001100101111000100010110011111012112111111111122212211122222221211122212221212122211111222121122221112211111111111111111111", "positions_angstrom": [[5.883, 1.381, 12.419], [8.084, 5.656, 6.668], [2.458, 1.23, 7.864], [1.578, 0.858, 12.202], [4.103, 6.151, 10.007], [4.621, 7.228, 5.573], [2.412, 3.184, 9.896], [8.967, 0.831, 7.252], [4.022, 7.212, 12.348], [5.935, 8.301, 10.673], [2.863, 3.44, 11.423], [7.81, 8.662, 6.869], [7.625, 8.585, 8.502], [8.416, 6.614, 10.653], [3.104, 6.354, 11.266], [6.692, 9.312, 9.648], [8.011, 5.58, 8.296], [2.859, 3.557, 5.835], [8.404, 7.239, 6.341], [8.189, 6.281, 12.208], [5.014, 1.647, 7.31], [10.115, 6.008, 14.884], [8.971, 1.999, 11.448], [6.356, 9.006, 6.237], [0.539, 3.223, 8.032], [4.599, 8.04, 8.036], [5.772, 2.532, 11.314], [9.311, 4.221, 10.084], [6.592, 6.526, 12.508], [5.016, 5.669, 5.987], [3.93, 6.607, 8.462], [7.453, 10.414, 10.578], [1.23, 7.4, 9.278], [2.532, 4.98, 11.875], [9.648, 1.973, 6.303], [4.716, 5.544, 7.565], [1.3, 0.757, 10.543], [10.43, 6.488, 9.02], [6.643, 5.344, 5.903], [5.637, 10.237, 8.826], [2.336, 6.854, 8.22], [2.965, 3.714, 7.446], [6.07, 1.26, 8.457], [6.958, 3.621, 11.377], [5.604, 7.76, 12.158], [10.417, 3.417, 6.514], [4.815, 8.59, 6.507], [9.096, 7.21, 14.646], [9.85, 0.458, 8.546], [9.816, 9.863, 10.944], [8.34, -0.018, 13.068], [0.304, 0.806, 13.187], [1.826, 7.218, 10.794], [3.967, 4.629, 5.24], [7.546, 1.38, 7.81], [0.984, 8.976, 9.112], [8.703, 0.366, 11.545], [3.644, 0.997, 6.722], [3.87, 9.921, 6.292], [9.304, 4.615, 6.283], [4.444, 3.377, 11.586], [1.226, 3.705, 5.531], [9.082, 5.722, 9.485], [8.558, 3.577, 11.375], [8.76, 9.914, 6.464], [3.258, 1.998, 5.475], [0.279, 10.296, 9.715], [8.982, 7.424, 13.048], [5.788, 2.132, 9.752], [8.77, 4.771, 12.529], [2.635, 10.22, 12.631], [2.073, 2.758, 8.398], [4.809, 5.274, 15.518], [3.1, 8.132, 21.747], [8.202, 2.884, 18.02], [8.384, 6.816, 19.928], [1.348, 7.018, 22.033], [8.277, 4.302, 19.512], [3.098, 6.665, 17.945], [1.233, 1.591, 16.389], [8.413, 9.495, 19.721], [9.6, 8.516, 15.496], [4.88, 9.562, 19.344], [7.007, 0.087, 15.241], [3.184, 0.277, 19.459], [3.056, 5.433, 19.529], [10.149, 3.71, 17.973], [10.098, -0.895, 23.136], [8.347, 3.203, 23.562], [4.846, 3.202, 23.569], [4.179, -0.034, 15.594], [8.35, 0.397, 23.511], [1.35, 8.457, 23.56], [4.858, 6.838, 19.81], [4.845, 4.26, 19.873], [1.317, 6.606, 19.973], [10.097, 8.133, 21.746], [8.346, 8.455, 23.562], [4.847, 5.645, 23.512], [3.099, 4.352, 23.138], [10.095, 0.355, 21.551], [3.1, -0.898, 23.138], [1.345, 5.646, 23.505], [7.01, 9.389, 17.742], [1.344, 0.398, 23.508], [1.576, 3.021, 17.689], [10.224, 5.304, 19.474], [1.374, 4.481, 16.274], [6.598, -0.897, 23.138], [3.1, 2.883, 21.747], [8.346, 1.767, 22.036], [1.488, 4.127, 19.525], [6.594, 2.884, 21.748], [3.1, 0.356, 21.556], [4.848, 8.454, 23.565], [3.022, 5.678, 16.224], [6.592, 5.606, 21.556], [6.977, 6.615, 17.837], [6.595, 8.134, 21.746], [1.27, 1.147, 19.663], [10.097, 5.605, 21.552], [8.346, 7.018, 22.036], [6.596, 4.352, 23.14], [6.647, 5.511, 16.194], [4.837, 1.503, 19.972], [8.492, 8.029, 18.288], [2.682, 9.496, 18.005], [6.679, 0.111, 19.376], [1.35, 3.204, 23.562], [3.099, 5.606, 21.554], [4.851, 0.396, 23.514], [8.352, 1.57, 19.865], [8.349, 5.644, 23.506], [4.886, 2.874, 18.45], [6.58, 5.483, 19.486], [10.099, 2.881, 21.746], [4.848, 7.016, 22.037], [1.349, 1.767, 22.034], [10.099, 4.352, 23.135], [9.912, 6.398, 17.742], [9.918, 0.293, 19.206], [4.941, 8.036, 16.516], [4.847, 1.766, 22.038], [6.596, 0.358, 21.554], [10.308, 9.079, 18.011], [5.84, 9.633, 16.226], [3.31, 1.627, 17.942], [10.007, 4.988, 16.356], [2.148, 2.388, 12.382], [9.856, 0.336, 15.03], [2.056, 7.267, 15.571], [5.563, 8.96, 13.268], [9.289, 1.202, 17.536], [7.613, 6.849, 15.186], [8.272, 4.166, 16.268], [6.318, 4.16, 17.814], [3.253, 8.907, 14.153], [2.593, 0.3, 16.485], [4.282, 8.122, 18.247], [6.481, 1.633, 18.013], [0.77, 8.326, 16.493], [6.537, 0.084, 13.485], [3.379, 4.135, 17.734], [1.412, 9.74, 15.442]]}, "run_times": ["melt and quench of 2 cells with the learned potential PET-MAD, 64 runs (164 atoms): 3,142 to 5,667 s each on 4 vCPUs (AMD EPYC).", "r²SCAN relaxation in VASP, 128 runs (164 atoms): 1,102 to 7,473 s each on 16 vCPUs (AMD EPYC, Intel Xeon).", "HSE06 single point in VASP, 4 runs (164 atoms): 1,458 to 1,995 s each on 16 vCPUs (AMD EPYC, Intel Xeon)."]}